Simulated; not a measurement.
{"formula": "SrCa3Hf4O12", "space_group": "Pm", "property": "point defect", "of": {"defect": "La on Ca's site", "site": ["Ca", "1a", 0.4754, 0, 0.5063]}, "method": {"name": "HSE06 supercell at one k-point, with the atoms held where r²SCAN left them after a search in PBEsol, and corrected for its size", "program": "VASP 6.6.1, with our DFT code for the band gap and the permittivities, and pydefect 0.10.1 for the correction"}, "notes": ["Where La has a partly filled d or f shell, its levels are less sure, since its structures and spins come from semilocal functionals, and a hybrid too can misplace such a shell.", "Only the nearest neighbours are listed, so longer bonds may be left out.", "The remaining notes are on the crystal's structure and ground state.", "The gap in r²SCAN is typically 20 to 30% too narrow, by our tests."], "caution": "Some of these results are doubtful; see the notes after them.", "values": {"host_band_gap_eV": 6.07, "stable_charges": null, "transition_levels": [{"charges": "+1/0", "above_valence_band_eV": null, "below_conduction_band_eV": null}]}, "structure": {"cell": {"a": 5.61, "b": 8.022, "c": 5.752, "beta": 89.91}, "sites": [["Sr", "1a", -0.0015, 0, -0.0039], ["Ca", "1a", 0.4754, 0, 0.5063], ["Ca", "1b", 0.4986, 0.5, 0.415], ["Ca", "1b", 0.9782, 0.5, 0.9064], ["Hf", "2c", 0.4884, 0.2531, 0.9591], ["Hf", "2c", 0.9896, 0.2522, 0.4565], ["O", "1a", 0.5664, 0, 0.9201], ["O", "1a", 0.8894, 0, 0.4405], ["O", "1b", 0.0891, 0.5, 0.4894], ["O", "1b", 0.3858, 0.5, 1.0015], ["O", "2c", 0.1965, 0.2093, 0.7491], ["O", "2c", 0.2914, 0.1982, 0.2582], ["O", "2c", 0.6947, 0.3063, 0.6648], ["O", "2c", 0.7904, 0.3024, 0.1591]], "relaxed_in": "r²SCAN", "starting_structure": "a calculated one from the Materials Project"}, "ground_state": {"method": "r²SCAN", "program": "our DFT code", "energy_above_hull_meV_per_atom": 8, "magnetic_order": "none"}, "notes_on_the_results": {"notes": ["Charges from +1 to −1 were calculated, in a supercell of 80 atoms whose images lie 11.2 Å apart. There, at one mean-value k-point, away from Γ, VASP relaxed 13 defect structures with PBEsol, and then, with r²SCAN, the best at each charge that the defect held. A relaxation stops, often at its first step in the second functional, once it is predicted to gain under 4 meV more in the first or 8 meV in the second, and that gain is counted. One that runs out of steps may have up to 50 meV left. The size correction (after Kumagai and Oba) uses a static permittivity of 24 to 37 by axis. Of three sites it is on the one that is lowest at a charge of +1, by 0.01 and 0.02 eV in PBEsol. Its other charges were started only there, and on another site its levels may differ.", "VASP then ran HSE06 on three of the defect's structures and on the perfect cell, with the atoms held. Those are the states that were stable in r²SCAN or might become so, with any other spin that lay lowest in PBEsol but that neither of the two could hold, and the hybrid hasn't tested any other charge. The valence-band top is the perfect cell's highest level, moved by r²SCAN's step from its k-point to the true top, and the gap of 6.1 eV is HSE06's by our DFT code. These values leave out spin–orbit coupling, which narrows the ground state's gap by 0.08 eV.", "The study in r²SCAN has these doubts. At a charge of 0 the electron settles on La, whose empty 4f levels r²SCAN puts too low, so that charge's energy and levels aren't settled. The hybrid ran only on its structures, so a level beside a charge of 0 isn't settled here either.", "As the Fermi level rises through the gap, the defect's charge seems to go from +1 to 0. (+1/0) isn't settled: at a charge of 0, the study in r²SCAN, with self-interaction taken out, traps its electron, and the hybrid binds it less than that study does, and by under 0.6 eV if at all, on a structure from that study. It isn't known whether the defect can turn negative.", "Counting from the valence-band top, the study from r²SCAN's energies, in the same gap, has (+1/0) at 5.53 eV. That study's energy at a charge of 0 isn't plain r²SCAN's, whose self-interaction tends to spread a carrier. The trapped electron's energy is taken from its orbital, as calculated in the same structure without that carrier. Not all of that study's levels are settled.", "At a charge of +1, it has 8 O at 2.40 to 2.83 Å, where Ca had 8 O at 2.35 to 2.90 Å.", "With self-interaction taken out, the study in r²SCAN traps an electron 0.54 eV from the conduction-band bottom, at a charge of 0. Methods can differ by half an eV or more on such a carrier, even on one structure.", "These further numbers aren't settled. A state at a charge of 0 isn't counted, since a carrier is bound less than in r²SCAN with its self-interaction taken out. If it is counted, then by HSE06's own states, at +1, 0 and −1, (+1/0) lies 0.21 eV inside the conduction band.", "No starting structure put a second electron into the first one's distortion, so a state with two may lie lower than any here, which would deepen its level or add one.", "HSE06 often makes so wide a gap too narrow, by a few tenths of an eV or, in the widest, by over 2 eV, so levels may lie further from one edge or both than is given, and one just inside the true gap may be missed."], "on_the_method": {"known_error": "Twenty donors' levels were 0.13 eV from measured ones on average, but the eight deeper than 0.1 eV were 0.3 off and the worst 1.2."}}, "run_times": {"this_property": ["Our DFT code, r²SCAN single point (20 atoms, 36 k-points): 23 s on 4 vCPUs (Intel Xeon).", "Our DFT code, HSE06 single point with band energies (20 atoms, 24 k-points, bands at 1 k-point): 90 s on 16 vCPUs (Intel Xeon).", "Our DFT code, r²SCAN single point with band energies (20 atoms, 84 k-points, bands at 4 k-points): 39 s on 4 vCPUs (Intel Xeon).", "Our DFT code, r²SCAN DFPT Γ-point phonons, permittivity and Born charges with their ground state (20 atoms, 36 k-points, further k-points of its own for the field's response): 93 s on 16 vCPUs (AMD EPYC).", "pydefect, finite-size charge corrections, 20 runs: 1 to 3 s each on 4 vCPUs (AMD EPYC), summing to 42 s.", "Its runs, timed or not, include those on the perfect crystal, and the semilocal search for the defect's structures."]}}